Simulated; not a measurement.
{"formula": "CdZnSe2", "space_group": "Pmn2_1", "property": "Bader charges", "method": {"name": "r²SCAN+rVV10, with Bader's analysis of the density", "program": "our DFT code", "known_error": "In our tests on over 100 crystals, our DFT code's and VASP's mean charges of an element differed by 0.01 e in the median, and by about 0.3 e at most, in perchlorates, where our DFT code's match a calculation with all the electrons."}, "notes": ["A Bader charge is not an oxidation state: in a salt it's usually smaller, and in an alloy it also counts how the atoms share the space.", "Our own script averages the atoms' charges, and gives any maximum of the density on a bond between two like atoms of a non-metal or metalloid to those atoms.", "The remaining notes are on the crystal's structure and ground state.", "The gap in r²SCAN+rVV10 is typically 20 to 30% too narrow, by our tests."], "values": {"mean_charges_e": {"Cd": 0.81, "Zn": 0.84, "Se": -0.82}, "mean_basin_volumes_Å3": {"Cd": 21.3, "Zn": 14.9, "Se": 32.3}}, "structure": {"cell": {"a": 4.119, "b": 7.26, "c": 6.751}, "sites": [["Cd", "2a", 0, 0.0935, 0], ["Zn", "2a", 0, 0.4228, 0.4973], ["Se", "2a", 0, 0.1042, 0.6106], ["Se", "2a", 0, 0.4351, 0.1325]], "relaxed_in": "r²SCAN+rVV10", "starting_structure": "a calculated one from the Alexandria database"}, "ground_state": {"method": "r²SCAN+rVV10", "program": "our DFT code", "energy_above_hull_meV_per_atom": 17, "magnetic_order": "none"}, "notes_on_the_results": {"notes": ["The remaining notes are on the crystal's structure and ground state.", "Another structure of this formula, one built by analogy in space group I-42d, lies 13 meV per atom below the crystal."]}, "run_times": {"this_property": ["Our DFT code, r²SCAN+rVV10 single point with Bader charges (8 atoms, 180 k-points): 31 s on 4 vCPUs (AMD EPYC)."]}}